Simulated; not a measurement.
{"layers_of": "Al(CH3)", "formula": "AlCH3", "series": "Only the coverage changes.", "face": "Ir(111)", "about": "Part of a network of reactions for the thermal atomic layer deposition of Ir on itself. The slab was cut from the crystal at rev-vdW-DF2's lattice (a = 3.859 Å), and is 11.1 Å thick, with its lowest 67% of atoms held. In rev-vdW-DF2's tests of this slab with Cl, CO and an adatom, a finer k-mesh than the energies' moved an energy of adsorption by up to 0.02 eV (1.0%), a wider cell (where the site was the same) by 0.05 eV (2.3%), and more held layers by 0.06 eV (2.9%), where the percentages are of those energies' mean size.", "method": "Plane-wave PAW DFT in our DFT code. rev-vdW-DF2 made the structures and vibrations, from starts that learned potentials proposed, and r²SCAN+rVV10, optB88-vdW and RPBE are single points on those structures. optB88-vdW is close kin to rev-vdW-DF2, so their agreement shows little. RPBE has no dispersion, so it binds large fragments too weakly, to the slab and to each other. A star marks what is adsorbed. Energies are electronic, with no zero-point energy unless they say so. PET-MAD ran with D3 dispersion. The slab is Ir96, with its lowest 64 atoms held, in a cell of 1.03 nm² by 30 Å, with a dipole correction. Its k-mesh is 2×2 shifted for structures and 3×3 shifted for energies, which are extrapolated from a Gaussian smearing of 0.2 eV. Each energy had a search for lower electronic states. rev-vdW-DF2's also tested for a magnet, and the other methods have spin only where it found one. Each layer is the lowest that was found with every copy whole and touching the slab, and with no atom of the slab over about 1.8 Å from its site. It has to repeat with the cell, so an order that doesn't fit is missed. Copies may not come within bonding distance, of about 1.25 single bonds, except by metal, Si or B atoms, or as bare P. Nothing here tests a layer against breaking up, or against a compound of the film.", "known_errors": ["Against 9 binding energies of H, O and small molecules on Ru, Rh and Ir, derived from measurements, the mean absolute error was 0.33 eV (29% of the mean size) in rev-vdW-DF2, 0.49 (43%) in r²SCAN+rVV10, 0.33 (29%) in optB88-vdW and 0.29 (25%) in RPBE. In rev-vdW-DF2, all of them were too strong. RPBE's error is mostly that of NH₃ and two alkanes, which it binds too weakly or not at all. In rev-vdW-DF2, 7 differences between them of over 0.2 eV (0.61 on average) were 25% off, and 100% had the right sign. So rev-vdW-DF2 missed our pass mark (0.2 eV and 25%, with differences under 50% off and 85% right in sign). Trends between faces are barely tested. No measured case had a halogen, a precursor or a large ligand, or was on Mo or a compound.", "Against the 7 densest layers seen in vacuum on Ru and Rh, the mean absolute error was 0.10 of a layer (17% of the mean size) in rev-vdW-DF2, 0.14 (23%) in r²SCAN+rVV10, 0.10 (17%) in optB88-vdW and 0.08 (14%) in RPBE. Ours end where one more molecule binds by under 30 kT, partly at assumed temperatures, and Cl's and Br's were 56% and 31% too dense in rev-vdW-DF2, though slow sticking may limit the measured ones. Against 2 measured falls of binding with coverage on Ru, the mean absolute error was 0.18 eV (41% of the mean size) in rev-vdW-DF2, 0.15 (34%) in r²SCAN+rVV10, 0.18 (40%) in optB88-vdW and 0.07 (16%) in RPBE. So rev-vdW-DF2 met our pass mark (20% in the layers, and 0.2 eV and 50% in the falls). No measured case was of a large ligand, or on Mo or a compound.", "For 42 random fragments and faces, a search twice as long from another seed differed by 0.010 eV a copy on average over 216 counts (4% of their mean change with coverage), and 0.24 at worst, where no atom of the slab had moved by over 0.8 Å. Where one had, it was 0.037 eV a copy on average over 69 counts (11% of their mean change with coverage), and 0.23 at worst.", "In 54 random cases with no spin in the narrower cells, VASP's r²SCAN+rVV10 gave the changes in a copy's mean energy with coverage within 0.011 eV of this program's on average (2.4% of their mean size), and 0.05 eV at worst."], "search": "At each count the learned potential PET-MAD began 80 to 96 relaxations, of ordered and random arrangements and of changes to the lowest. Another learned potential also ranked the lowest, with short anneals. DFT relaxed up to 7 of each count, and a lower one may exist.", "reaction": "Al(solid) + CH4(g) → Al(CH3)* + 0.5 H2(g)", "how_to_read": "A further copy's energy is the mean for those added since the row before. Structures have z from the clean slab's highest atom, and leave out H. Distances between copies leave out H. Only the last listed copy vibrates, with everything else still, and it needn't be a typical one.", "clean_face_in_rev-vdW-DF2": {"sides_Å": [[10.91, 0.0], [-5.46, 9.45]], "repeats_of_its_smallest_cell": 16, "work_function_eV": 5.75, "highest_atoms_Å": "Ir 0.00 0.00 -2.18; Ir -1.36 2.36 -2.18; Ir -2.72 4.72 -2.18; Ir -4.09 7.09 -2.18; Ir 2.73 0.00 -2.18; Ir 1.37 2.36 -2.18; Ir 0.00 4.72 -2.18; Ir -1.36 7.09 -2.18; Ir 5.46 0.00 -2.18; Ir 4.10 2.36 -2.18; Ir 2.73 4.72 -2.18; Ir 1.37 7.09 -2.18; Ir 8.19 0.00 -2.18; Ir 6.83 2.36 -2.18; Ir 5.46 4.72 -2.18; Ir 4.10 7.09 -2.18; Ir 0.01 1.57 0.00; Ir -1.35 3.93 0.00; Ir -2.72 6.29 0.00; Ir -4.08 8.66 0.00; Ir 2.74 1.57 0.00; Ir 1.38 3.93 0.00; Ir 0.01 6.29 0.00; Ir -1.35 8.66 0.00; Ir 5.47 1.57 0.00; Ir 4.11 3.93 0.00; Ir 2.74 6.29 0.00; Ir 1.38 8.66 0.00; Ir 8.20 1.57 0.00; Ir 6.83 3.93 0.00; Ir 5.47 6.29 0.00; Ir 4.11 8.66 0.00"}, "layers": [{"copies": 1, "per_nm²": 1.0, "each_further_copy_eV": {"rev-vdW-DF2": -1.63, "r²SCAN+rVV10": -1.77, "optB88-vdW": -1.73, "RPBE": -1.21, "range": "0.56 eV, 35% of their mean size (0.14 eV without RPBE)", "signs": "agree"}, "in_rev-vdW-DF2": {"copies_by_their_bonds": {"Al to 3 Ir": 1}, "bonds_to_the_slab_Å": {"Al–Ir": "2.51 to 2.52"}, "mean_bader_charge_e": 1.37, "work_function_eV": 5.3, "largest_move_of_a_slab_atom_Å": 0.08, "the_last_copy's_wavenumbers_cm-1": "43 70 74 148 151 264 639 639 659 1160 1392 1392 2943 3026 3027", "structure_Å": "Al -1.34 2.35 1.96; C -1.34 2.36 3.90"}}, {"copies": 3, "per_nm²": 2.9, "each_further_copy_eV": {"rev-vdW-DF2": -1.68, "r²SCAN+rVV10": -1.84, "optB88-vdW": -1.78, "RPBE": -1.2, "range": "0.64 eV, 39% of their mean size (0.16 eV without RPBE)", "signs": "agree"}, "mean_of_all_copies_eV": {"rev-vdW-DF2": -1.66, "r²SCAN+rVV10": -1.82, "optB88-vdW": -1.76, "RPBE": -1.2}, "in_rev-vdW-DF2": {"copies_by_their_bonds": {"Al to 3 Ir": 3}, "bonds_to_the_slab_Å": {"Al–Ir": "2.49 to 2.52"}, "to_the_nearest_other_copy_Å": "3.34", "mean_bader_charge_e": 1.35, "work_function_eV": 4.83, "largest_move_of_a_slab_atom_Å": 0.12, "the_last_copy's_wavenumbers_cm-1": "72 99 106 164 170 273 633 637 654 1161 1392 1394 2940 3016 3023", "structure_Å": "Al 5.37 3.20 2.02; C 5.17 3.32 3.97; Al 0.02 9.32 1.97; C 0.01 9.10 3.91; Al -2.60 4.77 1.97; C -2.41 4.89 3.91"}}, {"copies": 4, "per_nm²": 3.9, "each_further_copy_eV": {"rev-vdW-DF2": -1.71, "r²SCAN+rVV10": -1.92, "optB88-vdW": -1.82, "RPBE": -1.16, "range": "0.76 eV, 46% of their mean size (0.21 eV without RPBE)", "signs": "agree"}, "mean_of_all_copies_eV": {"rev-vdW-DF2": -1.67, "r²SCAN+rVV10": -1.84, "optB88-vdW": -1.78, "RPBE": -1.19}, "in_rev-vdW-DF2": {"copies_by_their_bonds": {"Al to 3 Ir": 4}, "bonds_to_the_slab_Å": {"Al–Ir": "2.48 to 2.51"}, "to_the_nearest_other_copy_Å": "3.29", "mean_bader_charge_e": 1.35, "work_function_eV": 4.7, "largest_move_of_a_slab_atom_Å": 0.11, "the_last_copy's_wavenumbers_cm-1": "100 107 147 171 178 276 635 638 653 1162 1392 1396 2935 3009 3028", "structure_Å": "Al -3.96 7.01 1.99; C -3.71 6.87 3.93; Al 1.27 0.84 2.01; C 1.02 0.99 3.95; Al 4.23 2.29 1.99; C 4.48 2.14 3.93; Al 3.99 5.57 2.01; C 3.75 5.71 3.95"}}, {"copies": 6, "per_nm²": 5.8, "each_further_copy_eV": {"rev-vdW-DF2": -1.61, "r²SCAN+rVV10": -1.79, "optB88-vdW": -1.73, "RPBE": -1.0, "range": "0.79 eV, 52% of their mean size (0.18 eV without RPBE)", "signs": "agree"}, "mean_of_all_copies_eV": {"rev-vdW-DF2": -1.65, "r²SCAN+rVV10": -1.83, "optB88-vdW": -1.76, "RPBE": -1.13}, "in_rev-vdW-DF2": {"copies_by_their_bonds": {"Al to 3 Ir": 6}, "bonds_to_the_slab_Å": {"Al–Ir": "2.47 to 2.53"}, "to_the_nearest_other_copy_Å": "3.22 to 3.25", "mean_bader_charge_e": 1.34, "work_function_eV": 4.53, "largest_move_of_a_slab_atom_Å": 0.11, "the_last_copy's_wavenumbers_cm-1": "109 118 175 181 188 280 630 634 651 1160 1392 1394 2931 3001 3027", "structure_Å": "Al 5.63 7.92 2.00; C 6.01 8.01 3.93; Al 8.20 3.17 2.04; C 8.20 3.29 4.01; Al 0.17 4.67 1.98; C 0.55 4.57 3.90; Al 8.20 -0.04 2.02; C 8.20 -0.16 3.98; Al -0.14 7.92 2.00; C -0.53 8.02 3.92; Al 5.32 4.66 1.98; C 4.93 4.56 3.90"}}, {"copies": 7, "per_nm²": 6.8, "each_further_copy_eV": {"rev-vdW-DF2": -1.56, "r²SCAN+rVV10": -1.78, "optB88-vdW": -1.67, "RPBE": -0.8, "range": "0.98 eV, 67% of their mean size (0.22 eV without RPBE)", "signs": "agree"}, "mean_of_all_copies_eV": {"rev-vdW-DF2": -1.64, "r²SCAN+rVV10": -1.82, "optB88-vdW": -1.75, "RPBE": -1.08}, "in_rev-vdW-DF2": {"copies_by_their_bonds": {"Al to 3 Ir": 7}, "bonds_to_the_slab_Å": {"Al–Ir": "2.46 to 2.52"}, "to_the_nearest_other_copy_Å": "3.20 to 3.22", "mean_bader_charge_e": 1.34, "work_function_eV": 4.48, "largest_move_of_a_slab_atom_Å": 0.11, "the_last_copy's_wavenumbers_cm-1": "121 136 181 184 210 282 627 631 651 1157 1393 1393 2935 3005 3037", "structure_Å": "Al 5.51 7.85 2.04; C 5.68 7.75 4.00; Al 8.20 3.19 2.03; C 8.21 3.39 3.99; Al 2.74 0.17 1.97; C 2.74 0.66 3.87; Al 0.17 4.63 1.97; C 0.60 4.39 3.87; Al 8.20 -0.01 2.01; C 8.20 0.00 3.99; Al -0.03 7.84 2.03; C -0.20 7.75 3.99; Al 5.32 4.63 1.97; C 4.90 4.38 3.87"}}, {"copies": 9, "per_nm²": 8.7, "each_further_copy_eV": {"rev-vdW-DF2": -0.82, "r²SCAN+rVV10": -0.96, "optB88-vdW": -0.9, "RPBE": 0.17, "range": "1.13 eV, 159% of their mean size (0.14 eV without RPBE)", "signs": "differ, but only by RPBE's"}, "mean_of_all_copies_eV": {"rev-vdW-DF2": -1.46, "r²SCAN+rVV10": -1.63, "optB88-vdW": -1.56, "RPBE": -0.8}, "in_rev-vdW-DF2": {"copies_by_their_bonds": {"Al to 3 Ir": 9}, "bonds_to_the_slab_Å": {"Al–Ir": "2.41 to 2.58"}, "to_the_nearest_other_copy_Å": "3.01 to 3.15", "contacts_of_bonding_length_between_copies": {"Al–Al": 9}, "mean_bader_charge_e": 1.32, "work_function_eV": 4.46, "largest_move_of_a_slab_atom_Å": 0.35, "the_last_copy's_wavenumbers_cm-1": "155 198 207 215 253 272 614 629 631 1159 1407 1409 2975 3050 3060", "structure_Å": "Al 4.16 2.69 1.96; C 4.22 3.32 3.82; Al -1.31 6.89 2.05; C -1.21 6.72 4.02; Al 9.76 0.53 2.05; C 9.77 0.34 4.02; Al 6.53 6.91 1.98; C 6.13 6.67 3.89; Al 0.25 3.29 2.00; C 0.54 3.45 3.94; Al 6.52 0.60 2.08; C 6.21 0.43 4.02; Al 8.08 3.46 2.05; C 7.92 3.54 4.01; Al 1.70 6.96 1.96; C 2.27 6.70 3.82; Al 2.61 0.12 2.05; C 2.49 0.27 4.02"}}, {"copies": 10, "per_nm²": 9.7, "each_further_copy_eV": {"rev-vdW-DF2": 0.38, "r²SCAN+rVV10": 0.01, "optB88-vdW": 0.39, "RPBE": 1.54, "range": "1.53 eV, 264% of their mean size (0.38 eV without RPBE)", "signs": "too near zero to tell"}, "mean_of_all_copies_eV": {"rev-vdW-DF2": -1.27, "r²SCAN+rVV10": -1.46, "optB88-vdW": -1.36, "RPBE": -0.57}, "in_rev-vdW-DF2": {"copies_by_their_bonds": {"Al to 3 Ir": 10}, "bonds_to_the_slab_Å": {"Al–Ir": "2.44 to 2.62"}, "to_the_nearest_other_copy_Å": "2.95 to 3.06", "contacts_of_bonding_length_between_copies": {"Al–Al": 15}, "mean_bader_charge_e": 1.33, "work_function_eV": 4.4, "largest_move_of_a_slab_atom_Å": 0.26, "the_last_copy's_wavenumbers_cm-1": "176 245 257 282 328 455 611 628 647 1162 1418 1428 2965 3095 3139", "structure_Å": "Al 9.33 2.22 2.06; C 9.11 2.16 4.03; Al 0.02 4.98 2.06; C 0.07 5.20 4.02; Al -2.62 7.89 1.99; C -2.44 7.81 3.95; Al 5.44 3.05 1.99; C 5.29 2.94 3.95; Al 5.47 -0.01 1.95; C 5.47 -0.01 3.92; Al 7.86 4.90 2.02; C 7.50 4.97 3.96; Al 2.68 7.94 1.99; C 2.66 8.13 3.95; Al 1.61 2.22 2.06; C 1.77 2.06 4.03; Al 3.07 4.92 2.03; C 3.31 5.20 3.96; Al 5.48 9.06 2.03; C 5.61 8.71 3.96"}}, {"copies": 12, "per_nm²": 11.6, "each_further_copy_eV": {"rev-vdW-DF2": 2.07, "r²SCAN+rVV10": 1.83, "optB88-vdW": 2.2, "RPBE": 3.22, "range": "1.39 eV, 60% of their mean size (0.37 eV without RPBE)", "signs": "agree"}, "mean_of_all_copies_eV": {"rev-vdW-DF2": -0.72, "r²SCAN+rVV10": -0.92, "optB88-vdW": -0.77, "RPBE": 0.06}, "in_rev-vdW-DF2": {"copies_by_their_bonds": {"Al to 3 Ir": 12}, "bonds_to_the_slab_Å": {"Al–Ir": "2.39 to 2.65"}, "to_the_nearest_other_copy_Å": "2.09 to 2.98", "contacts_of_bonding_length_between_copies": {"Al–Al": 26, "Al–C": 4}, "mean_bader_charge_e": 1.31, "work_function_eV": 3.58, "largest_move_of_a_slab_atom_Å": 0.19, "the_last_copy's_wavenumbers_cm-1": "195 257 300 318 332 397 648 687 703 1170 1403 1415 3014 3117 3133", "structure_Å": "Al -1.19 6.99 2.11; C -1.28 7.04 4.15; Al 6.97 2.27 2.15; C 6.88 2.32 4.19; Al 5.42 4.74 2.01; C 6.57 5.79 3.74; Al 1.06 2.55 2.04; C 1.12 2.52 4.08; Al 1.39 5.50 2.05; C 1.39 5.50 4.08; Al 9.59 0.76 2.08; C 9.66 0.72 4.14; Al -4.10 7.06 2.06; C -4.05 8.63 3.43; Al 4.06 2.40 2.01; C 4.28 3.83 3.54; Al 3.78 7.26 2.04; C 3.83 7.22 4.08; Al 2.75 0.02 2.06; C 3.72 0.86 3.75; Al 0.26 9.31 1.90; C 1.10 8.93 3.59; Al -2.47 4.57 1.90; C -1.73 4.03 3.60"}}, {"copies": 13, "per_nm²": 12.6, "each_further_copy_eV": {"rev-vdW-DF2": 5.9, "r²SCAN+rVV10": 6.07, "optB88-vdW": 6.02, "RPBE": 6.89, "range": "0.99 eV, 16% of their mean size (0.17 eV without RPBE)", "signs": "agree"}, "mean_of_all_copies_eV": {"rev-vdW-DF2": -0.21, "r²SCAN+rVV10": -0.38, "optB88-vdW": -0.25, "RPBE": 0.59}, "in_rev-vdW-DF2": {"copies_by_their_bonds": {"Al to 3 Ir": 13}, "bonds_to_the_slab_Å": {"Al–Ir": "2.37 to 3.05"}, "to_the_nearest_other_copy_Å": "2.06 to 2.87", "contacts_of_bonding_length_between_copies": {"Al–Al": 29, "Al–C": 5, "Al–H": 1}, "mean_bader_charge_e": 1.27, "work_function_eV": 3.52, "largest_move_of_a_slab_atom_Å": 0.4, "the_last_copy's_wavenumbers_cm-1": "259 304 327 372 494 536 565 749 893 1289 1347 1486 2739 2814 3159", "structure_Å": "Al 0.07 4.95 1.82; C -0.10 6.05 3.44; Al 5.22 -0.22 2.13; C 5.07 -0.29 4.21; Al 2.77 4.77 2.18; C 2.44 4.45 4.19; Al 5.45 5.15 2.00; C 5.13 5.70 3.91; Al 6.78 2.24 2.12; C 7.82 1.26 3.74; Al 0.25 -0.06 2.26; C 0.34 0.15 4.42; Al -2.77 7.80 2.03; C -2.87 7.73 4.02; Al -1.16 2.51 2.05; C -0.50 2.92 3.94; Al 4.18 2.35 2.05; C 5.45 2.71 3.76; Al 1.60 2.34 1.85; C 2.76 1.69 3.40; Al 8.15 4.86 2.10; C 8.07 4.73 4.18; Al 1.55 7.13 2.44; C 2.02 7.56 4.46; Al 2.93 9.51 2.04; C 4.18 8.17 2.91"}}], "denser_layers": "With 14 copies DFT's relaxations left no such layer: a copy broke up (7 starts). Beyond 10 in the cell further copies bind over 3.5 eV more weakly than a lone one in rev-vdW-DF2, so those rows are forced packings. A real layer may saturate well before that.", "lower_structures": ["In rev-vdW-DF2, with 13 in the cell, a start in which a copy broke up ended 7.14 eV a cell lower, so that layer is at best metastable."], "whether_the_methods_agree_on_further_copies": {"margin_eV": 0.05, "on_each_member's_sign": {"agree": 7, "disagree": 1, "too_close_to_tell": 1}, "on_each_pair's_order": {"agree": 30, "disagree": 1, "too_close_to_tell": 5}}, "run_times": ["a search for a fragment's layers with the learned potential PET-MAD (166 atoms): 5,437 s on 16 vCPUs (AMD EPYC).", "anneals by molecular dynamics, and relaxations with a learned potential, and not DFT, 10 runs (101 to 166 atoms): 108 to 183 s each on one shared H100.", "relaxations with a learned potential, and not DFT, 10 runs (101 to 166 atoms): 1 to 6 s each on one shared H100.", "rev-vdW-DF2 relaxation of a slab in our DFT code, 46 runs (96 to 166 atoms): 58 to 968 s each on 16 vCPUs (AMD EPYC).", "rev-vdW-DF2 single point on a slab in our DFT code, with a search for lower electronic states, 11 runs (96 to 161 atoms): 37 to 652 s each on 16 vCPUs (AMD EPYC).", "r²SCAN+rVV10 single point on a slab in our DFT code, with a search for lower electronic states, 10 runs (96 to 161 atoms): 246 to 326 s each on 16 vCPUs (AMD EPYC).", "optB88-vdW single point on a slab in our DFT code, with a search for lower electronic states, 10 runs (96 to 161 atoms): 70 to 114 s each on 16 vCPUs (AMD EPYC).", "RPBE single point on a slab in our DFT code, with a search for lower electronic states, 10 runs (96 to 161 atoms): 52 to 108 s each on 16 vCPUs (AMD EPYC).", "rev-vdW-DF2 force constants of an adsorbate by finite differences in our DFT code, 9 runs (101 to 161 atoms): 663 to 984 s each on 16 vCPUs (AMD EPYC)."]}